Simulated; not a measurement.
{"formula": "Zn4OS3", "space_group": "P-43m", "property": "surface energy and band edges", "of": {"face": "(3 3 1)", "terminations": ["Zn, with 2 Zn at 0.21 Å beneath it as cut", "OS3, with Zn at 0.16 Å beneath it as cut"]}, "method": {"name": "r²SCAN on a slab", "program": "dft"}, "notes": ["The cut breaks 7.7 Zn–S (2.32 Å) and 2.6 Zn–O (2.04 Å) bonds per nm², for the two new faces together.", "The slab's two sides differ, so its energy and stress are their means, and any pair of numbers is in the order of the terminations.", "The slab is bare and stoichiometric. A learned potential (PET-OMat) chose its cut.", "The remaining notes are on the crystal's structure and ground state.", "The gap of an oxide of Zn, Cd, In or tetravalent Sn in r²SCAN is often half the real one."], "caution": "Some of these results are doubtful; see the notes after them.", "values": {"mean_surface_energy_J_per_m2": null, "ionisation_energy_eV": null, "electron_affinity_eV": null}, "structure": {"cell": {"a": 5.178}, "sites": [["Zn", "4e", 0.2276, 0.2276, 0.2276], ["O", "1a", 0, 0, 0], ["S", "3c", 0, 0.5, 0.5]], "relaxed_in": "r²SCAN", "starting_structure": "a calculated one from the Open Quantum Materials Database", "slab": {"atoms": 112, "thickness_A": 16.6, "surface_cell": {"a": 7.32, "b": 16.37, "gamma": 77.1}}}, "ground_state": {"method": "r²SCAN", "program": "dft", "energy_above_hull_meV_per_atom": 79, "magnetic_order": "none"}, "notes_on_the_results": {"notes": ["As cut, the slab seems to have an electric field inside, from a polar cut or from charge that passes between its sides, and it wasn't relaxed. Another termination of this face needn't have one. Such a field tilts a slab's levels, and makes its energy depend on its thickness. So its figures are unreliable, and none is given as a value."], "on_the_method": {"known_error": "None applies, since it gives no value."}}, "run_times": {"this_property": ["The learned potential PET-OMat, first guess at the structure, which DFT may not use (8 atoms): 10 s on 4 vCPUs (Intel Xeon).", "The learned potential PET-OMat, screening and relaxations of candidate slabs, 4 runs (at most 128 atoms): from 39 s (1 face) to 4.7 min (9 faces) on 16 vCPUs (AMD EPYC), summing to 8.2 min.", "r²SCAN single point, 10 runs: from 14 s (40 atoms, 12 k-points, cell with vacuum) to 6.4 min (112 atoms, 32 k-points, cell with vacuum) on 16 vCPUs, summing to 27 min.", "r²SCAN single point, 10 runs: from 6 s (8 atoms, 80 k-points) to 35 s (32 atoms, 16 k-points, cell with vacuum) on 4 vCPUs, summing to 3.2 min.", "r²SCAN relaxation in a fixed cell, 2 runs (24 atoms, cell with vacuum): 19 s (12 k-points, 4 steps) and 48 s (16 k-points, 5 steps) on 4 vCPUs.", "r²SCAN relaxation in a fixed cell, 2 runs (cell with vacuum, 5 steps): 17 s (32 atoms, 16 k-points) and 27 s (40 atoms, 12 k-points) on 16 vCPUs (AMD EPYC).", "r²SCAN single point with band energies, 2 runs (cell with vacuum): 27 s (32 atoms, 16 k-points, bands at 24 k-points) and 46 s (40 atoms, 12 k-points, bands at 22 k-points) on 16 vCPUs (AMD EPYC).", "r²SCAN single point with band energies, 2 runs (8 atoms, bands at 1 k-point): 5 s (5×5×5 k-mesh) and 6 s (54 k-points) on 4 vCPUs (AMD EPYC).", "HSE06 single point with band energies (8 atoms, 5×5×5 k-mesh, bands at 2 k-points): 15 s on 16 vCPUs (AMD EPYC).", "HSE06 single point, 2 runs (24 atoms, cell with vacuum): 22 s (9 k-points) and 30 s (6 k-points) on 16 vCPUs (AMD EPYC).", "Together these used 10 vCPU-hours.", "These runs were for 5 cuts of its faces together."]}}